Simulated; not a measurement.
{"formula": "RbY(SO4)2", "space_group": "P-3", "property": "spin–orbit splittings at the band edges", "method": {"name": "r²SCAN with spin–orbit coupling", "program": "dft", "known_error": "In our tests on 11 semiconductors with no atom heavier than tellurium, r²SCAN's split-off energies were typically 5% under the measured ones (in Carrier and Wei, arXiv:cond-mat/0403409), while its gaps are usually too narrow, and its spin splittings have had only one test against measurement (Sakano et al., arXiv:1205.3005)."}, "notes": ["The bands, and so the gap, were made self-consistent with spin–orbit coupling, with no atom moved.", "The crystal has an inversion, which with time reversal keeps every level twofold, so no band's spins are split.", "The remaining notes are on the crystal's structure and ground state.", "The gap in r²SCAN is typically 20 to 30% too narrow, by our tests."], "caution": "The crystal's structure or ground state is in some doubt; see the notes after the results.", "values": {"r²SCAN_gap_without_the_coupling_eV": 6.48, "r²SCAN_gap_with_the_coupling_eV": 6.47, "valence_top_at": "Γ", "conduction_bottom_at": "Γ", "valence_spin_splitting_meV": 0, "valence_spin_splitting_coefficient_α_eV_Å": 0, "conduction_spin_splitting_meV": 0, "conduction_spin_splitting_coefficient_α_eV_Å": 0}, "structure": {"cell": {"a": 5.239, "c": 8.319}, "sites": [["Rb", "1a", 0, 0, 0], ["Y", "1b", 0, 0, 0.5], ["S", "2d", "1/3", "2/3", 0.2708], ["O", "2d", "1/3", "2/3", 0.0969], ["O", "6g", 0.1035, 0.376, 0.3345]], "relaxed_in": "r²SCAN", "starting_structure": "a calculated one from the Alexandria database"}, "ground_state": {"method": "r²SCAN", "program": "dft", "energy_above_hull_meV_per_atom": 21, "magnetic_order": "none"}, "notes_on_the_results": {"notes": ["Without the coupling, neither edge is a threefold level that lies clear of the other bands, so no split-off energy is given.", "The remaining notes are on the crystal's structure and ground state.", "The crystal lies 21 meV per atom above another structure of this formula, one built by analogy with a form of RbEuS₂O₈, in space group C2/c."]}, "run_times": {"this_property": ["r²SCAN+SOC single point with band energies (12 atoms, 48 k-points, with a search for the band edges over many further k-points): 14 s on 16 vCPUs (Intel Xeon)."]}}